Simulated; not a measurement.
{"formula": "Y6MnSb2", "space_group": "P-62m", "property": "magnetocrystalline anisotropy and orbital moments", "method": {"name": "r²SCAN with spin–orbit coupling, in the projected form, by second variation, summed by tetrahedra", "program": "dft", "known_error": "On 20 ferromagnetic metals in our tests, given their measured structures and orders, it had the measured easy direction for 16 and the anisotropy constant within a factor of two for 10, but another order can reverse its sign. r²SCAN has no unique form for spins that can tilt. On 60 random magnets with small cells, in the DFT code but with smearing, older PAW data and coarser k-meshes, the spin–orbit part in its multicollinear form, which we trust less, differed from the projected form's by a median of 21%, and had the other sign for 6. In the projected form, second variation came within 10% of self-consistent runs for 56 of the 58 of those that had both."}, "notes": ["The anisotropy is for 0 K, and includes the dipolar energy. We haven't tested the orbital moments against measurements.", "An element's sites are numbered as they come in the structure.", "The remaining notes are on the crystal's structure and ground state.", "r²SCAN+rVV10 can give a metal moments that are too large, or that the real one lacks, and can choose the wrong order."], "values": {"anisotropy_constant_MJ_per_m3": -0.093, "anisotropy_energy_meV_per_magnetic_atom": -0.15, "easy_plane_at_right_angles_to": "c", "direction_is_clear_of_the_k_point_error": true, "spin_magnetisation_T": 0.06, "orbital_moments_μB": {"spins along c": {"Y1": -0.02, "Y2": -0.009}, "spins along a": {"Y1": -0.014, "Y2": -0.012}}}, "structure": {"cell": {"a": 8.151, "c": 4.367}, "sites": [["Y", "3f", 0.4065, 0, 0], ["Y", "3g", 0.7585, 0, 0.5], ["Mn", "1a", 0, 0, 0], ["Sb", "2d", "1/3", "2/3", 0.5]], "relaxed_in": "r²SCAN+rVV10", "starting_structure": "a calculated one from the Open Quantum Materials Database"}, "ground_state": {"method": "r²SCAN+rVV10", "program": "dft", "energy_above_hull_meV_per_atom": 0, "magnetic_order": "ferrimagnetic"}, "notes_on_the_results": {"notes": ["Spin–orbit coupling is added to the collinear state by second variation. In r²SCAN the spin moments within atomic spheres are Y1 0.42, Y2 0.34, Mn −3.86 μB. The magnetic atoms are taken to be those of Mn.", "The spins lie in the plane at right angles to c. Along c they cost 0.146 meV per magnetic atom more, so K = −0.093 MJ/m³, to within about 0.007 from the k-points and how they are summed.", "In meV per magnetic atom, the energy along a less that along c is made of −0.153 from spin–orbit coupling in second variation with smearing, −0.002 from removing the smearing and +0.009 from the dipolar fields between the atoms (without a sample's shape). Half the change in each element's spin–orbit energy is Y −0.180, Mn −0.014, Sb +0.043. That splits what two elements cause together equally between them, and would add up to the first part if second order were exact.", "Orbital moments are means over a site's atoms, projected on orthogonalised (Löwdin) atomic orbitals, in second variation, and positive where parallel to the atom's spin.", "The anisotropy field 2|K|/M would be 3.82 T, but no field, magnetic hardness or energy product is given as a value where μ₀M is under 0.2 T.", "The dipolar part is summed over the spin density of the run without spin–orbit coupling. It leaves out each atom's field on itself, taking an atom to be all the points that lie nearest to it. With touching spheres as the atoms, it would be +0.003 meV per magnetic atom, in place of +0.009.", "In its projected form, r²SCAN sees the spin density only along the direction that is being tested, so a tilt of the spins away from that direction has no exchange field.", "The finest k-mesh has 1,800 points. The directions' energies are summed on it by tetrahedra, which have no smearing but converge more slowly with the k-mesh. The density, the spin and orbital moments and the elements' shares have a Gaussian smearing of 0.1 eV. The PAW data and the cutoff, of 528 eV, are the defaults of the DFT code."]}, "run_times": {"this_property": ["r²SCAN single point (9 atoms, 225 k-points, spin-polarised): 46 s on 4 vCPUs (Intel Xeon).", "NumPy and SciPy, dipolar sum over the spin density: 9 s on 4 vCPUs (Intel Xeon).", "r²SCAN single point with force-theorem magnetic anisotropy, continued from the converged state (9 atoms, 225 k-points, 1,800-point k-mesh for the non-self-consistent bands, spin-polarised): 5.4 min on 4 vCPUs (Intel Xeon).", "Together these used 25 vCPU-minutes."]}}